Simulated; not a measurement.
{"formula": "Nd2Ta2O7Cl2", "space_group": "C2/m", "property": "elastic stiffness", "method": {"name": "r²SCAN, from the stresses under strains of about 1% with the atoms relaxed, at 0 K", "program": "our DFT code", "known_error": "In our tests of r²SCAN on semiconductors and insulators without moments, the bulk modulus was typically 6% from the measured one (167 crystals), and the shear modulus 4%, mostly too high (57)."}, "notes": ["The constants are the independent ones, in Voigt's notation, with x along a and y in the plane of a and b.", "The first three moduli are a polycrystal's, as Hill's means of Reuss's and Voigt's bounds, and they give the sound speeds and the Debye temperature. The hydrostatic bulk modulus is a single crystal's, in the limit of zero pressure. The minimum conductivity is Cahill's estimate of what vibrations alone would carry in the same solid fully disordered, at high temperature, and isn't the crystal's.", "An elastically stable crystal can still have unstable vibrations.", "With 4f held in the core, any softening from those electrons' order or their response to a strain is left out. In our tests on 19 such crystals of trivalent lanthanides, eight of them elements, the bulk modulus was typically 4% from the measured one.", "The values leave out spin–orbit coupling.", "The remaining notes are on the crystal's structure and ground state.", "Nd is calculated as trivalent, with its 4f electrons held in the core, so their moment and levels are left out. Its PAW file is pslibrary's, regenerated with an added f projector that was set by agreement with VASP.", "The gap in r²SCAN is usually too narrow, but the 4f levels that are left out, above all Pr's and Tb's, can really lie inside a wide gap, and make the real one narrower still.", "The ground state's values with spin–orbit coupling are our DFT code's without it, plus the changes that VASP finds in r²SCAN, since our DFT code can't add it with our PAW files that hold 4f electrons in the core."], "values": {"bulk_modulus_GPa": 141, "shear_modulus_GPa": 63.6, "young_modulus_GPa": 166, "poisson_ratio": 0.3, "elastically_stable": true, "elastic_constants_GPa": {"C11": 191, "C12": 68.1, "C13": 113, "C22": 337, "C23": 94.1, "C33": 246, "C44": 58.9, "C55": 44.3, "C66": 70.5, "C15": -22.9, "C25": -1.2, "C35": -19.9, "C46": 2.9}, "density_g_per_cm3": 7.23, "hydrostatic_bulk_modulus_GPa": 135, "bulk_modulus_bounds_GPa": [135, 147], "shear_modulus_bounds_GPa": [59.2, 68.0], "universal_anisotropy_index": 0.83, "bulk_over_shear_modulus": 2.22, "young_moduli_along_x_y_z_GPa": [132, 295, 168], "linear_compressibilities_along_x_y_z_per_TPa": [3.88, 1.67, 1.87], "longitudinal_sound_speed_km_per_s": 5.59, "transverse_sound_speed_km_per_s": 2.97, "mean_sound_speed_km_per_s": 3.31, "debye_temperature_K": 403, "minimum_lattice_thermal_conductivity_W_per_m_K": 1.1}, "structure": {"cell": {"a": 15.408, "b": 3.923, "c": 6.912, "beta": 113.61}, "sites": [["Nd", "4i", 0.3085, 0, 0.3358], ["Ta", "4i", 0.0344, 0, 0.2977], ["O", "2a", 0, 0, 0], ["O", "4i", 0.0809, 0, 0.6528], ["O", "4i", 0.1741, 0, 0.4298], ["O", "4i", 0.4553, 0, 0.6638], ["Cl", "4i", 0.3219, 0, 0.9333]], "relaxed_in": "r²SCAN", "starting_structure": "a calculated one from the Materials Project"}, "ground_state": {"method": "r²SCAN", "program": "our DFT code", "energy_above_hull_meV_per_atom": 0, "magnetic_order_without_4f_moments": "none"}, "run_times": {"this_property": ["Our DFT code, r²SCAN relaxation in a fixed cell for the elastic constants, 9 runs (13 atoms, 120 k-points): from 11 s (4 steps) to 23 s (6 steps) on 16 vCPUs (AMD EPYC), summing to 2.4 min."]}}